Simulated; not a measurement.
{"formula": "TaCo4Au", "space_group": "F-43m", "property": "band gap", "method": {"name": "HSE06, without phonons or spin–orbit coupling", "program": "dft", "known_error": "In our tests HSE06 closed several narrow gaps, of up to 0.3 eV, and an optical one of 0.75 eV. A zero can also be false where the real crystal has a lower symmetry."}, "notes": ["The remaining notes are on the crystal's structure and ground state.", "r²SCAN puts the magnetic metals Cr, Fe and Co too low in energy beside many of their compounds, so one that has been made can seem unstable, most of all where that element is among its competing phases.", "r²SCAN can give a metal moments that are too large, or that the real one lacks, and can choose the wrong order."], "structure": {"cell": {"a": 6.743}, "sites": [["Ta", "4a", 0, 0, 0], ["Co", "16e", 0.6259, 0.6259, 0.6259], ["Au", "4c", 0.25, 0.25, 0.25]], "relaxed_in": "r²SCAN", "starting_structure": "a calculated one from the Alexandria database"}, "values": {"band_gap_eV": 0.0}, "ground_state": {"method": "r²SCAN", "program": "dft", "energy_above_hull_meV_per_atom": 25, "band_gap_eV": 0.0, "band_gap_with_spin_orbit_eV": 0.0, "magnetic_order": "ferromagnetic"}, "notes_on_the_results": {"notes": ["Neither spin has a gap at the Fermi level in HSE06."]}, "run_times": {"this_property": ["HSE06 single point with band energies (6 atoms, 6×6×6 k-mesh, bands at 8 k-points, spin-polarised): 39 s on 16 vCPUs (AMD EPYC).", "HSE06 single point (6 atoms, 6×6×6 k-mesh, spin-polarised): 29 s on 16 vCPUs (AMD EPYC).", "Together these used 18 vCPU-minutes."]}}